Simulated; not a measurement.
{"formula": "Ba8Bi4O17", "space_group": "P1", "property": "infrared spectrum", "method": {"name": "r²SCAN, from the harmonic vibrations at Γ and the Born charges", "program": "dft", "known_error": "In our tests of r²SCAN on 200 measured infrared and Raman lines of 41 crystals, half of the frequencies were within 1.6% and nine in ten within 7%, soft ones worst, but no intensity was compared with a measurement."}, "notes": ["By symmetry, the optical modes are 84A, seen in both Raman and infrared spectra.", "Only a few kinds of bond are examined in naming a mode's motion, so it may also stretch others.", "The lines are at their harmonic, transverse frequencies. Stability away from Γ wasn't calculated. Intensities are areas, averaged over directions and for a mole of the formula as it's written. A relative one has the largest as 100. Only the main shares of the kinetic energy are given.", "r²SCAN can greatly overstate the polar distortion of a salt of Pb or Bi, and the frequencies and the static permittivity may then be well off.", "The values leave out spin–orbit coupling.", "The remaining notes are on the crystal's structure and ground state.", "The gap in r²SCAN is typically 20 to 30% too narrow, by our tests."], "caution": "Some of these results are doubtful; see the notes after them.", "values": {"infrared_active_lines": 84, "strongest_line_cm-1": 250, "its_intensity_km_per_mol": 1776, "total_intensity_km_per_mol": 23013, "highest_polar_longitudinal_frequency_cm-1": 621, "lines": [{"frequency_cm-1": 36, "symmetry": "A", "relative_intensity": 0, "raman_active": true, "kinetic_energy": "Ba 54%, O 24%, Bi 23%"}, {"frequency_cm-1": 44, "symmetry": "A", "relative_intensity": 1, "raman_active": true, "kinetic_energy": "Ba 56%, Bi 29%"}, {"frequency_cm-1": 48, "symmetry": "A", "relative_intensity": 0, "raman_active": true, "kinetic_energy": "Ba 68%, Bi 17%"}, {"frequency_cm-1": 52, "symmetry": "A", "relative_intensity": 1, "raman_active": true, "kinetic_energy": "Ba 61%, Bi 25%"}, {"frequency_cm-1": 58, "symmetry": "A", "relative_intensity": 5, "raman_active": true, "kinetic_energy": "Ba 52%, Bi 27%, O 22%"}, {"frequency_cm-1": 60, "symmetry": "A", "relative_intensity": 5, "raman_active": true, "kinetic_energy": "Ba 62%, Bi 20%, O 18%"}, {"frequency_cm-1": 68, "symmetry": "A", "relative_intensity": 2, "raman_active": true, "kinetic_energy": "Ba 66%, Bi 19%, O 15%"}, {"frequency_cm-1": 70, "symmetry": "A", "relative_intensity": 3, "raman_active": true, "kinetic_energy": "Ba 61%, Bi 26%"}, {"frequency_cm-1": 72, "symmetry": "A", "relative_intensity": 0, "raman_active": true, "kinetic_energy": "Ba 80%"}, {"frequency_cm-1": 74, "symmetry": "A", "relative_intensity": 0, "raman_active": true, "kinetic_energy": "Ba 68%, Bi 17%"}, {"frequency_cm-1": 79, "symmetry": "A", "relative_intensity": 4, "raman_active": true, "kinetic_energy": "Ba 66%, Bi 18%, O 16%"}, {"frequency_cm-1": 82, "symmetry": "A", "relative_intensity": 5, "raman_active": true, "kinetic_energy": "Ba 79%"}, {"frequency_cm-1": 83, "symmetry": "A", "relative_intensity": 4, "raman_active": true, "kinetic_energy": "Ba 51%, Bi 26%, O 23%"}, {"frequency_cm-1": 88, "symmetry": "A", "relative_intensity": 4, "raman_active": true, "kinetic_energy": "Ba 78%"}, {"frequency_cm-1": 91, "symmetry": "A", "relative_intensity": 2, "raman_active": true, "kinetic_energy": "Ba 59%, O 23%, Bi 18%"}, {"frequency_cm-1": 92, "symmetry": "A", "relative_intensity": 5, "raman_active": true, "kinetic_energy": "Ba 49%, O 27%, Bi 24%"}, {"frequency_cm-1": 94, "symmetry": "A", "relative_intensity": 3, "raman_active": true, "kinetic_energy": "Ba 53%, Bi 35%"}, {"frequency_cm-1": 96, "symmetry": "A", "relative_intensity": 1, "raman_active": true, "kinetic_energy": "Ba 73%, Bi 16%"}, {"frequency_cm-1": 98, "symmetry": "A", "relative_intensity": 0, "raman_active": true, "kinetic_energy": "Ba 72%, Bi 20%"}, {"frequency_cm-1": 101, "symmetry": "A", "relative_intensity": 5, "raman_active": true, "kinetic_energy": "Ba 69%, O 18%"}, {"frequency_cm-1": 102, "symmetry": "A", "relative_intensity": 4, "raman_active": true, "kinetic_energy": "Ba 76%"}, {"frequency_cm-1": 103, "symmetry": "A", "relative_intensity": 8, "raman_active": true, "kinetic_energy": "Ba 62%, O 21%, Bi 17%"}, {"frequency_cm-1": 106, "symmetry": "A", "relative_intensity": 14, "raman_active": true, "kinetic_energy": "Ba 59%, O 21%, Bi 19%"}, {"frequency_cm-1": 109, "symmetry": "A", "relative_intensity": 5, "raman_active": true, "kinetic_energy": "Ba 64%, Bi 20%, O 15%"}, {"frequency_cm-1": 113, "symmetry": "A", "relative_intensity": 4, "raman_active": true, "kinetic_energy": "Ba 55%, O 29%, Bi 16%"}, {"frequency_cm-1": 115, "symmetry": "A", "relative_intensity": 22, "raman_active": true, "kinetic_energy": "Ba 57%, O 29%"}, {"frequency_cm-1": 116, "symmetry": "A", "relative_intensity": 16, "raman_active": true, "kinetic_energy": "Ba 36%, Bi 33%, O 31%"}, {"frequency_cm-1": 118, "symmetry": "A", "relative_intensity": 20, "raman_active": true, "kinetic_energy": "O 44%, Ba 31%, Bi 25%"}, {"frequency_cm-1": 123, "symmetry": "A", "relative_intensity": 3, "raman_active": true, "kinetic_energy": "Ba 45%, O 34%, Bi 21%"}, {"frequency_cm-1": 125, "symmetry": "A", "relative_intensity": 10, "raman_active": true, "kinetic_energy": "Ba 38%, O 33%, Bi 30%"}, {"frequency_cm-1": 128, "symmetry": "A", "relative_intensity": 14, "raman_active": true, "kinetic_energy": "O 56%, Ba 32%"}, {"frequency_cm-1": 129, "symmetry": "A", "relative_intensity": 14, "raman_active": true, "kinetic_energy": "Ba 45%, O 38%, Bi 17%"}, {"frequency_cm-1": 133, "symmetry": "A", "relative_intensity": 36, "raman_active": true, "kinetic_energy": "Ba 44%, Bi 33%, O 23%"}, {"frequency_cm-1": 138, "symmetry": "A", "relative_intensity": 1, "raman_active": true, "kinetic_energy": "O 53%, Ba 32%"}, {"frequency_cm-1": 141, "symmetry": "A", "relative_intensity": 13, "raman_active": true, "kinetic_energy": "Ba 42%, Bi 30%, O 28%"}, {"frequency_cm-1": 147, "symmetry": "A", "relative_intensity": 15, "raman_active": true, "kinetic_energy": "Bi 39%, Ba 36%, O 24%"}, {"frequency_cm-1": 150, "symmetry": "A", "relative_intensity": 3, "raman_active": true, "kinetic_energy": "Ba 53%, O 37%"}, {"frequency_cm-1": 163, "symmetry": "A", "relative_intensity": 19, "raman_active": true, "kinetic_energy": "Ba 51%, O 32%, Bi 17%"}, {"frequency_cm-1": 169, "symmetry": "A", "relative_intensity": 10, "raman_active": true, "kinetic_energy": "O 75%, Ba 16%"}, {"frequency_cm-1": 173, "symmetry": "A", "relative_intensity": 0, "raman_active": true, "kinetic_energy": "O 82%"}, {"frequency_cm-1": 187, "symmetry": "A", "relative_intensity": 2, "raman_active": true, "kinetic_energy": "O 90%"}, {"frequency_cm-1": 192, "symmetry": "A", "relative_intensity": 2, "raman_active": true, "kinetic_energy": "O 81%"}, {"frequency_cm-1": 197, "symmetry": "A", "relative_intensity": 1, "raman_active": true, "kinetic_energy": "O 86%"}, {"frequency_cm-1": 204, "symmetry": "A", "relative_intensity": 8, "raman_active": true, "kinetic_energy": "O 84%"}, {"frequency_cm-1": 209, "symmetry": "A", "relative_intensity": 11, "raman_active": true, "kinetic_energy": "O 93%"}, {"frequency_cm-1": 213, "symmetry": "A", "relative_intensity": 9, "raman_active": true, "kinetic_energy": "O 86%"}, {"frequency_cm-1": 217, "symmetry": "A", "relative_intensity": 26, "raman_active": true, "kinetic_energy": "O 83%"}, {"frequency_cm-1": 221, "symmetry": "A", "relative_intensity": 22, "raman_active": true, "kinetic_energy": "O 85%"}, {"frequency_cm-1": 230, "symmetry": "A", "relative_intensity": 20, "raman_active": true, "kinetic_energy": "O 86%"}, {"frequency_cm-1": 232, "symmetry": "A", "relative_intensity": 88, "raman_active": true, "kinetic_energy": "O 70%, Bi 26%"}, {"frequency_cm-1": 245, "symmetry": "A", "relative_intensity": 82, "raman_active": true, "kinetic_energy": "O 74%, Bi 22%"}, {"frequency_cm-1": 250, "symmetry": "A", "relative_intensity": 100, "raman_active": true, "kinetic_energy": "O 77%, Bi 21%"}, {"frequency_cm-1": 260, "symmetry": "A", "relative_intensity": 41, "raman_active": true, "kinetic_energy": "O 89%"}, {"frequency_cm-1": 272, "symmetry": "A", "relative_intensity": 13, "raman_active": true, "kinetic_energy": "O 85%"}, {"frequency_cm-1": 275, "symmetry": "A", "relative_intensity": 34, "raman_active": true, "kinetic_energy": "O 86%"}, {"frequency_cm-1": 278, "symmetry": "A", "relative_intensity": 21, "raman_active": true, "kinetic_energy": "O 86%"}, {"frequency_cm-1": 285, "symmetry": "A", "relative_intensity": 18, "raman_active": true, "kinetic_energy": "O 85%"}, {"frequency_cm-1": 297, "symmetry": "A", "relative_intensity": 12, "raman_active": true, "kinetic_energy": "O 95%"}, {"frequency_cm-1": 300, "symmetry": "A", "relative_intensity": 11, "raman_active": true, "kinetic_energy": "O 95%"}, {"frequency_cm-1": 303, "symmetry": "A", "relative_intensity": 14, "raman_active": true, "kinetic_energy": "O 92%"}, {"frequency_cm-1": 310, "symmetry": "A", "relative_intensity": 13, "raman_active": true, "kinetic_energy": "O 98%"}, {"frequency_cm-1": 319, "symmetry": "A", "relative_intensity": 2, "raman_active": true, "kinetic_energy": "O 98%"}, {"frequency_cm-1": 329, "symmetry": "A", "relative_intensity": 2, "raman_active": true, "kinetic_energy": "O 98%"}, {"frequency_cm-1": 337, "symmetry": "A", "relative_intensity": 3, "raman_active": true, "kinetic_energy": "O 93%"}, {"frequency_cm-1": 352, "symmetry": "A", "relative_intensity": 13, "raman_active": true, "kinetic_energy": "O 92%"}, {"frequency_cm-1": 361, "symmetry": "A", "relative_intensity": 5, "raman_active": true, "kinetic_energy": "O 98%"}, {"frequency_cm-1": 372, "symmetry": "A", "relative_intensity": 48, "raman_active": true, "kinetic_energy": "O 99%", "motion": "stretches Bi–O"}, {"frequency_cm-1": 384, "symmetry": "A", "relative_intensity": 0, "raman_active": true, "kinetic_energy": "O 99%"}, {"frequency_cm-1": 385, "symmetry": "A", "relative_intensity": 48, "raman_active": true, "kinetic_energy": "O 98%", "motion": "stretches Bi–O"}, {"frequency_cm-1": 436, "symmetry": "A", "relative_intensity": 2, "raman_active": true, "kinetic_energy": "O 100%", "motion": "stretches Bi–O"}, {"frequency_cm-1": 458, "symmetry": "A", "relative_intensity": 62, "raman_active": true, "kinetic_energy": "O 98%", "motion": "stretches Bi–O"}, {"frequency_cm-1": 469, "symmetry": "A", "relative_intensity": 4, "raman_active": true, "kinetic_energy": "O 99%", "motion": "stretches Bi–O"}, {"frequency_cm-1": 488, "symmetry": "A", "relative_intensity": 16, "raman_active": true, "kinetic_energy": "O 99%", "motion": "stretches Bi–O"}, {"frequency_cm-1": 497, "symmetry": "A", "relative_intensity": 31, "raman_active": true, "kinetic_energy": "O 95%", "motion": "stretches Bi–O"}, {"frequency_cm-1": 500, "symmetry": "A", "relative_intensity": 40, "raman_active": true, "kinetic_energy": "O 95%", "motion": "stretches Bi–O"}, {"frequency_cm-1": 518, "symmetry": "A", "relative_intensity": 37, "raman_active": true, "kinetic_energy": "O 95%", "motion": "stretches Bi–O"}, {"frequency_cm-1": 524, "symmetry": "A", "relative_intensity": 32, "raman_active": true, "kinetic_energy": "O 96%", "motion": "stretches Bi–O"}, {"frequency_cm-1": 537, "symmetry": "A", "relative_intensity": 5, "raman_active": true, "kinetic_energy": "O 94%", "motion": "stretches Bi–O"}, {"frequency_cm-1": 538, "symmetry": "A", "relative_intensity": 71, "raman_active": true, "kinetic_energy": "O 94%", "motion": "stretches Bi–O"}, {"frequency_cm-1": 544, "symmetry": "A", "relative_intensity": 11, "raman_active": true, "kinetic_energy": "O 98%", "motion": "stretches Bi–O"}, {"frequency_cm-1": 560, "symmetry": "A", "relative_intensity": 21, "raman_active": true, "kinetic_energy": "O 94%", "motion": "stretches Bi–O"}, {"frequency_cm-1": 590, "symmetry": "A", "relative_intensity": 5, "raman_active": true, "kinetic_energy": "O 99%", "motion": "stretches Bi–O"}, {"frequency_cm-1": 600, "symmetry": "A", "relative_intensity": 3, "raman_active": true, "kinetic_energy": "O 95%", "motion": "stretches Bi–O"}, {"frequency_cm-1": 619, "symmetry": "A", "relative_intensity": 2, "raman_active": true, "kinetic_energy": "O 100%", "motion": "stretches Bi–O"}]}, "structure": {"cell": {"a": 6.281, "b": 6.312, "c": 14.055, "alpha": 102.6, "beta": 102.38, "gamma": 90.25}, "sites": [["Ba", "1a", 0, 0, 0], ["Ba", "1a", 0.0845, 0.6147, 0.1698], ["Ba", "1a", 0.1819, 0.2287, 0.321], ["Ba", "1a", 0.3598, 0.3812, 0.6905], ["Ba", "1a", 0.5073, 0.495, 0.0008], ["Ba", "1a", 0.6472, 0.7251, 0.3207], ["Ba", "1a", 0.7621, 0.3086, 0.4933], ["Ba", "1a", 0.8612, 0.9127, 0.6879], ["Bi", "1a", 0.2684, 0.805, 0.5044], ["Bi", "1a", 0.428, 0.9435, 0.8431], ["Bi", "1a", 0.5946, 0.1034, 0.1624], ["Bi", "1a", 0.9259, 0.4489, 0.8368], ["O", "1a", -0.0025, 0.5995, 0.4333], ["O", "1a", 0.0754, 0.0514, 0.5573], ["O", "1a", 0.0698, 0.5409, 0.987], ["O", "1a", 0.13, 0.6917, 0.8062], ["O", "1a", 0.1727, 0.2149, 0.8156], ["O", "1a", 0.3296, 0.9337, 0.1832], ["O", "1a", 0.4195, 0.3858, 0.1864], ["O", "1a", 0.4231, 0.7881, 0.6467], ["O", "1a", 0.4311, 0.0451, -0.0017], ["O", "1a", 0.4246, 0.0112, 0.4426], ["O", "1a", 0.4478, 0.5578, 0.4385], ["O", "1a", 0.6736, 0.6756, 0.8588], ["O", "1a", 0.7157, 0.1924, 0.8548], ["O", "1a", 0.7522, 0.8179, 0.1253], ["O", "1a", 0.7617, 0.1308, 0.3125], ["O", "1a", 0.783, 0.3551, 0.6841], ["O", "1a", 0.8417, 0.2823, 0.1337]], "relaxed_in": "r²SCAN", "starting_structure": "a calculated one from the Alexandria database"}, "ground_state": {"method": "r²SCAN", "program": "dft", "energy_above_hull_meV_per_atom": 12, "magnetic_order": "none"}, "notes_on_the_results": {"notes": ["The second strongest line, at 232 cm⁻¹, is 88% as strong as the strongest, so a small error could make them change places.", "The Born charges, as means over directions and each element's atoms, are 2.76 for Ba, 4.73 for Bi and −2.41 for O. A line's dipole needn't follow from the mean Born charges, since their principal values run from 2.25 to 3.41 for Ba, from 3.60 to 6.30 for Bi and from −4.71 to −1.44 for O."]}, "run_times": {"this_property": ["r²SCAN DFPT Γ-point phonons, permittivity and Born charges with their ground state (29 atoms, 32 k-points, further k-points of its own for the field's response): 8.9 min on 16 vCPUs (AMD EPYC)."]}}